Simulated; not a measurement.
{"formula": "Mg4NiPt5", "space_group": "P4/mmm", "property": "orbital make-up of the electronic states", "method": {"name": "r²SCAN, with Löwdin's projections of the states", "program": "our DFT code", "known_error": "In our tests on 61 crystals, our DFT code and VASP agreed within 0.05 eV on a centre and 1 point on a share nine times in ten, but another choice of orbitals often changes a share by 10 to 60% of itself, and typically moves a centre by 0.1 eV, or by 0.3 for an early metal's d and 0.7 for a metal's p."}, "notes": ["Our DFT code projects the states on free atoms' orbitals, made orthogonal by Löwdin's method, and our own script averages over energy, so counts and shares are approximate.", "A shell's centre is the mean energy of the middle 80% of its filled states, over all its element's atoms, and its marks are the means around their 10% and 90% points. Its count includes its share of the bonds, so a formally empty shell has one too.", "Energies are from the Fermi level, and states are counted down to −12 eV. A shell may have gaps between its marks, so its centre is a mean and needn't be a level. Weight in a distant band can pull a mark far out, and the centre too.", "Densities of states are of both spins, and are converged to about 5%, except beside narrow peaks and in dips. Those at the Fermi level are averaged over about 0.1 eV, so beside a steep edge they take in its tail.", "The rest of the states lies in shells that aren't named, such as most elements' outer s, or in no orbital, as between the atoms. Most metals' empty p shells aren't projected on, so their neighbours' counts and shares take in part of that weight.", "These states are calculated without spin–orbit coupling, which would split Pt 5d.", "The remaining notes are on the crystal's structure and ground state.", "r²SCAN can give a metal moments that are too large, or that the real one lacks, and can choose the wrong order."], "caution": "The crystal's structure or ground state is in some doubt; see the notes after the results.", "structure": {"cell": {"a": 2.925, "c": 17.526}, "sites": [["Mg", "2g", 0, 0, 0.1933], ["Mg", "2g", 0, 0, 0.3979], ["Ni", "1a", 0, 0, 0], ["Pt", "1d", 0.5, 0.5, 0.5], ["Pt", "2h", 0.5, 0.5, 0.0897], ["Pt", "2h", 0.5, 0.5, 0.2962]], "relaxed_in": "r²SCAN", "starting_structure": "a calculated one from the Alexandria database"}, "values": {"filled_shells": {"Ni 3d": {"electrons_per_atom": 8.7, "centre_eV": -2.12, "lower_mark_eV": -4.6, "upper_mark_eV": -0.6}, "Pt 5d": {"electrons_per_atom": 9.3, "centre_eV": -3.31, "lower_mark_eV": -5.1, "upper_mark_eV": -1.5}}, "states_at_the_fermi_level_per_eV_per_atom": 0.45, "mean_states_per_eV_per_atom_in_ranges_from_the_fermi_level": {"−1.5 to 0 eV": 0.64, "−0.3 to 0 eV": 0.39, "0 to 0.3 eV": 0.46, "0 to 1.5 eV": 0.32}, "shares_at_the_fermi_level_percent": {"Ni 3d": 39, "Pt 5d": 31, "the rest": 30}, "states_at_the_fermi_level_per_eV_per_atom_of_its_element": {"Ni 3d": 1.75, "Pt 5d": 0.28}}, "ground_state": {"method": "r²SCAN", "program": "our DFT code", "energy_above_hull_meV_per_atom": 34, "magnetic_order": "ferromagnetic", "kind_of_order_is_decided_in_this_method": false}, "notes_on_the_results": {"notes": ["Within 1.5 eV of the Fermi level the density of states, per eV and atom and averaged over about 0.1 eV, is highest (1.13) at the lower end of that range. Within 1.5 eV of the Fermi level it is lowest (0.23) at +0.85 eV.", "The remaining notes are on the crystal's structure and ground state.", "The magnetic order is undecided, since the lowest states are too close to rank with confidence."]}, "run_times": {"this_property": ["Our DFT code, r²SCAN single point with density of states (10 atoms, 432 k-points, 1,936-point k-mesh for the density of states, spin-polarised): 45 s on 16 vCPUs (AMD EPYC)."]}}